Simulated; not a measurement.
{"formula": "Zn4B6O13", "space_group": "I-43m", "property": "point defect", "of": {"defect": "Er on Zn's site"}, "method": {"name": "HSE06 supercell at one k-point, with the atoms held where r²SCAN left them after a search in PBEsol, and corrected for its size, with the 4f electrons of Er held in the core, as many as Er³⁺ has", "program": "VASP 6.6.1, with our DFT code for the band gap and the permittivities, and pydefect 0.10.1 for the correction", "known_error": "This sort of defect wasn't checked systematically, but donors' levels deeper than 0.1 eV were 0.3 eV from measured ones on average, and anion vacancies' 0.5 eV; any level at which the 4f shell of Er gains or loses an electron is missing, and so is any charge that needs one."}, "notes": ["Charges from +1 to −1 were calculated, in a supercell of 92 atoms whose images lie 10.6 Å apart. There, at one mean-value k-point, away from Γ, VASP relaxed ten defect structures with PBEsol, and then, with r²SCAN, the best at each charge that the defect held. A relaxation stops, often at its first step in the second functional, once it is predicted to gain under 4 meV more in the first or 8 meV in the second, and that gain is counted. One that runs out of steps may have up to 50 meV left. The size correction (after Kumagai and Oba) uses a static permittivity of 7.3.", "The remaining notes are on the crystal's structure and ground state.", "The gap in r²SCAN is typically 20 to 30% too narrow, by our tests."], "caution": "Some of these results are doubtful; see the notes after them.", "values": {"stable_charges": null, "transition_levels": null}, "structure": {"cell": {"a": 7.462}, "sites": [["Zn", "8c", 0.1527, 0.1527, 0.1527], ["B", "12d", 0.25, 0.5, 0], ["O", "2a", 0, 0, 0], ["O", "24g", 0.14, 0.14, 0.4151]], "relaxed_in": "r²SCAN", "starting_structure": "a measured one from the Crystallography Open Database"}, "ground_state": {"method": "r²SCAN", "program": "our DFT code", "energy_above_hull_meV_per_atom": 0, "magnetic_order": "none"}, "notes_on_the_results": {"notes": ["VASP then ran HSE06 on two of the defect's structures and on the perfect cell, with the atoms held. Those are the states that were stable in r²SCAN or might become so, and the hybrid hasn't tested any other charge. The valence-band top is the perfect cell's highest level, moved by r²SCAN's step from its k-point to the true top, and the gap of 5.5 eV is HSE06's by our DFT code.", "Its levels in HSE06 aren't settled, since not every run finished soundly.", "Counting from the valence-band top, the study from r²SCAN's energies, in the same gap, has (+1/0) at 4.91 eV. That study's energy at a charge of 0 isn't plain r²SCAN's, whose self-interaction tends to spread a carrier. The trapped electron's energy is taken from its orbital, as calculated in the same structure without that carrier. Not all of that study's levels are settled.", "These further numbers aren't settled. HSE06 has only a state at a charge of +1, and so no level."]}, "run_times": {"this_property": ["Our DFT code, r²SCAN single point (23 atoms, 4×4×4 k-mesh): 10 s on 4 vCPUs (AMD EPYC).", "Our DFT code, HSE06 single point with band energies (23 atoms, 3×3×3 k-mesh, bands at 1 k-point): 18 s on 16 vCPUs (AMD EPYC).", "Our DFT code, r²SCAN single point with band energies (23 atoms, 5×5×5 k-mesh, bands at 4 k-points): 12 s on 4 vCPUs (AMD EPYC).", "Our DFT code, r²SCAN DFPT Γ-point phonons, permittivity and Born charges with their ground state (23 atoms, 4×4×4 k-mesh, further k-points of its own for the field's response): 81 s on 4 vCPUs (AMD EPYC 9R45).", "pydefect, finite-size charge corrections, 14 runs: 2 to 4 s each on 4 vCPUs (AMD EPYC), summing to 37 s.", "Its runs, timed or not, include those on the perfect crystal, and the semilocal search for the defect's structures."]}}